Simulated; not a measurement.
{"formula": "LiNdTiO4", "space_group": "P4/nmm", "property": "quasiparticle band gap", "method": {"name": "G₀W₀ from r²SCAN with our DFT code's correction for the incomplete basis, without phonons or spin–orbit coupling", "program": "Our DFT code, with the basis correction from", "known_error": "In our tests on 28 compounds of Ti, V or Cr, G₀W₀ from r²SCAN with the basis correction and the self-energy's diagonal alone missed 9 measured band gaps by 0.3 eV on average (by 6% in the median) and by 0.9 at worst, and was too wide in 7 and too narrow in 2. It lay from 0.27 eV below to 2.61 eV above the 19 measured optical gaps, which excitons can lower, and differed from them by 32% in the median. Spin–orbit coupling was included in 24 of those tests."}, "notes": ["Excitons absorb light below this gap: by some tens of meV in a covalent semiconductor, by up to several tenths of an eV in an oxide, and by 1 to 4 eV where molecular ions or separate groups, such as NO₂⁻ or VO₄³⁻, hold them.", "The remaining notes are on the crystal's structure and ground state.", "Nd is calculated as trivalent, with its 4f electrons held in the core, so their moment and levels are left out. Its PAW file is pslibrary's, regenerated with an added f projector that was set by agreement with VASP."], "caution": "Some of these results are doubtful; see the notes after them.", "structure": {"origin_choice": 2, "cell": {"a": 3.712, "c": 12.152}, "sites": [["Li", "2a", 0.75, 0.25, 0], ["Nd", "2c", 0.25, 0.25, 0.3833], ["Ti", "2c", 0.25, 0.25, 0.7925], ["O", "2c", 0.25, 0.25, 0.576], ["O", "2c", 0.25, 0.25, 0.939], ["O", "4f", 0.75, 0.25, 0.2485]], "relaxed_in": "r²SCAN", "starting_structure": "a calculated one from the Materials Project"}, "values": {"band_gap_eV": 4.32, "gap_type": "indirect", "valence_top_at": "A", "conduction_bottom_at": "Γ", "least_direct_gap_eV": 4.49, "least_direct_gap_at": "Γ", "numerical_error_eV": 0.26, "quasiparticle_weight_at_valence_top": 0.75, "quasiparticle_weight_at_conduction_bottom": 0.76, "gap_between_the_same_states_in_r²SCAN_eV": 2.87, "gap_between_the_same_states_with_bare_exchange_eV": 15.5}, "ground_state": {"method": "r²SCAN", "program": "our DFT code", "energy_above_hull_meV_per_atom": 14, "band_gap_eV": 2.87, "magnetic_order_without_4f_moments": "none"}, "notes_on_the_results": {"notes": ["In r²SCAN the valence-band top is at M, where G₀W₀'s band is too near its own top to tell which is higher.", "On 36 k-points, with the screening and the empty bands cut off at 100 eV, G₀W₀'s gap is an unconverged 4.36 eV between the final edge states. Extrapolating the mesh, from 16 and 36 points, changes that by −0.01 eV. Our DFT code's own correction for the incomplete basis, taken from two further runs on that finer mesh, one without it and one with it and with the program's own choice of bands and screening cutoff, changes it by −0.03 eV. An edge lies between the mesh's points, where the correction is interpolated. The numerical error is about ±0.26 eV, mostly from the basis. The basis's share of that error isn't measured for this crystal, but is taken as 40% of the correction, and at least 0.25 eV.", "The compact d levels of Ti converge very slowly with the basis in GW, so where they form a band edge, the gap rests on our DFT code's correction for that basis, and may be off by a few tenths of an eV. Its accuracy isn't established for Ti, where the error may be larger.", "The 4f electrons of Nd are held in the core, so this is the gap between the other bands, and any 4f level inside it is missed.", "As is usual, this G₀W₀ takes only the self-energy's diagonal, and linearises the quasiparticle equation. The weights Z are from the runs without the basis correction.", "Our DFT code gives the quasiparticle levels and their correction for the basis, and our own scripts extrapolate them in k-points and interpolate them onto a denser mesh of k-points."]}, "run_times": {"this_property": ["Our DFT code, G₀W₀@r²SCAN quasiparticle energies with their ground state, 2 runs (14 atoms, 430 bands, 100 eV screening cutoff): 21 s (16 k-points) and 79 s (36 k-points) on 4 vCPUs (Intel Xeon).", "Our DFT code, r²SCAN single point with band energies (14 atoms, 50 k-points, bands at 11 k-points): 6 s on 4 vCPUs (Intel Xeon).", "Our DFT code, G₀W₀@r²SCAN quasiparticle energies without the basis correction, with their ground state (14 atoms, 36 k-points, 430 bands, 100 eV screening cutoff): 78 s on 4 vCPUs (Intel Xeon).", "Our DFT code, G₀W₀@r²SCAN quasiparticle energies with the basis correction, with their ground state (14 atoms, 36 k-points, 312 bands, 101 eV screening cutoff): 76 s on 4 vCPUs (Intel Xeon).", "Together these used 17 vCPU-minutes."]}}